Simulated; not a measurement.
{"formula": "CaHPO4", "space_group": "P1", "property": "surface energy and band edges", "of": {"face": "(0 1 1)", "terminations": ["2 O, with O at 0.57 Å beneath it as cut", "O, with O at 0.86 Å beneath it as cut"]}, "method": {"name": "r²SCAN on a slab", "program": "dft"}, "notes": ["The cut isn't flat, but goes round some atoms.", "The cut breaks 14.1 Ca–O (2.31 to 2.58 Å) bonds per nm², besides 1.8 H···O (1.57 Å) hydrogen bonds, for the two new faces together.", "The slab's two sides differ, so its energy and stress are their means, and any pair of numbers is in the order of the terminations.", "The slab is bare and stoichiometric. A learned potential (PET-OMat) chose its cut.", "The remaining notes are on the crystal's structure and ground state.", "The gap in r²SCAN is typically 20 to 30% too narrow, by our tests."], "caution": "Some of these results are doubtful; see the notes after them.", "values": {"mean_surface_energy_J_per_m2": null, "ionisation_energy_eV": null, "electron_affinity_eV": null}, "structure": {"cell": {"a": 6.63, "b": 6.913, "c": 7.003, "alpha": 75.92, "beta": 83.64, "gamma": 88.43}, "sites": [["Ca", "1a", 0, 0, 0], ["Ca", "1a", 0.1229, 0.4108, 0.5453], ["Ca", "1a", 0.395, 0.8995, 0.6055], ["Ca", "1a", 0.7236, 0.5485, 0.939], ["H", "1a", 0.3056, 0.2559, 0.218], ["H", "1a", 0.5622, 0.7005, 0.2961], ["H", "1a", 0.6759, 0.2366, 0.8138], ["H", "1a", 0.8261, 0.1736, 0.3173], ["P", "1a", 0.1833, 0.5012, 0.986], ["P", "1a", 0.5034, 0.9983, 0.0608], ["P", "1a", 0.6124, 0.4059, 0.4768], ["P", "1a", 0.9389, 0.9171, 0.5476], ["O", "1a", 0.0389, 0.6697, 0.0111], ["O", "1a", 0.0494, 0.0586, 0.6408], ["O", "1a", 0.0682, 0.3559, 0.9012], ["O", "1a", 0.0823, 0.7486, 0.5205], ["O", "1a", 0.2293, 0.3877, 0.2053], ["O", "1a", 0.3497, 0.9857, 0.9214], ["O", "1a", 0.3826, 0.5702, 0.8622], ["O", "1a", 0.4075, 0.0442, 0.252], ["O", "1a", 0.444, 0.2551, 0.5583], ["O", "1a", 0.5018, 0.6173, 0.4319], ["O", "1a", 0.6444, 0.816, 0.1], ["O", "1a", 0.6621, 0.177, 0.9615], ["O", "1a", 0.7299, 0.3813, 0.2838], ["O", "1a", 0.7374, 0.8486, 0.6676], ["O", "1a", 0.7601, 0.4045, 0.6313], ["O", "1a", 0.8982, 0.0382, 0.3293]], "relaxed_in": "r²SCAN", "starting_structure": "a calculated one from the Materials Project", "slab": {"atoms": 84, "thickness_A": 16.4, "surface_cell": {"a": 6.63, "b": 8.56, "gamma": 93.9}}}, "ground_state": {"method": "r²SCAN", "program": "dft", "energy_above_hull_meV_per_atom": 0, "magnetic_order": "none"}, "notes_on_the_results": {"notes": ["As cut, the slab has an electric field inside, from a polar cut or from charge that passes between its sides, and it wasn't relaxed. Another termination of this face needn't have one. Such a field tilts a slab's levels, and makes its energy depend on its thickness. So its figures are unreliable, and none is given as a value.", "The remaining notes are on the crystal's structure and ground state.", "Learned potentials relaxed some other structures of this formula and put them higher, and DFT didn't calculate them, so one may still be lower."], "on_the_method": {"known_error": "None applies, since it gives no value."}}, "run_times": {"this_property": ["The learned potential PET-OMat, first guess at the structure, which DFT may not use (28 atoms): 19 s on 4 vCPUs (AMD EPYC).", "The learned potential PET-OMat, screening and relaxations of candidate slabs, 6 runs (at most 128 atoms): from 3.4 min (1 face) to 19 min (15 faces) on 16 vCPUs, summing to 53 min.", "r²SCAN single point, 18 runs: from 11 s (28 atoms, 45 k-points) to 9.4 min (168 atoms, 36 k-points, cell with vacuum) on 16 vCPUs (AMD EPYC), summing to 43 min.", "r²SCAN single point (28 atoms, 48 k-points): 7 s on 16 vCPUs (AMD EPYC).", "r²SCAN single point, 2 runs (28 atoms): 16 s (36 k-points) and 47 s (48 k-points) on 4 vCPUs.", "r²SCAN single point with band energies, 2 runs (28 atoms, bands at 1 k-point): 20 s (3×3×3 k-mesh) and 21 s (24 k-points) on 4 vCPUs (AMD EPYC).", "HSE06 single point (28 atoms, 3×3×3 k-mesh): 22 s on 16 vCPUs (AMD EPYC).", "Together these used 26 vCPU-hours.", "These runs were for 7 cuts of its faces together."]}}